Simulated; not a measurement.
{"formula": "Y2Fe5Co12", "space_group": "R-3m", "property": "Bader charges", "method": {"name": "r²SCAN, with Bader's analysis of the density", "program": "our DFT code", "known_error": "In our tests on over 100 crystals, our DFT code's and VASP's mean charges of an element differed by 0.01 e in the median, and by about 0.3 e at most, in perchlorates, where our DFT code's match a calculation with all the electrons."}, "notes": ["Sites are numbered by element in the order of the structure's list, and are given only where an element's atoms differ by 0.05 e or more.", "A Bader charge is not an oxidation state: in a salt it's usually smaller, and in an alloy it also counts how the atoms share the space.", "Our own script averages the atoms' charges, and gives any maximum of the density on a bond between two like atoms of a non-metal or metalloid to those atoms.", "Electrons between the atoms, as in an electride, count as an atom's unless the density has a maximum there.", "The remaining notes are on the crystal's structure and ground state.", "r²SCAN puts the magnetic metals Cr, Fe and Co too low in energy beside many of their compounds, so one that has been made can seem unstable, most of all where that element is among its competing phases.", "r²SCAN can give a metal moments that are too large, or that the real one lacks, and can choose the wrong order."], "values": {"mean_charges_e": {"Y": 1.7, "Fe": 0.07, "Co": -0.31}, "charges_of_unlike_sites_e": {"Fe1": 0.2, "Fe2": -0.01, "Co1": -0.26, "Co2": -0.36}, "mean_basin_volumes_Å3": {"Y": 14.2, "Fe": 11.6, "Co": 13.3}}, "structure": {"cell": {"a": 8.349, "c": 12.221}, "sites": [["Y", "6c", 0, 0, 0.3423], ["Fe", "6c", 0, 0, 0.0952], ["Fe", "9d", 0.5, 0, 0.5], ["Co", "18f", 0.2889, 0, 0], ["Co", "18h", 0.1664, 0.8336, 0.4906]], "relaxed_in": "r²SCAN", "starting_structure": "a calculated one from the Alexandria database"}, "ground_state": {"method": "r²SCAN", "program": "our DFT code", "energy_above_hull_meV_per_atom": 85, "magnetic_order": "ferromagnetic"}, "run_times": {"this_property": ["Our DFT code, r²SCAN single point with Bader charges (19 atoms, 400 k-points, spin-polarised): 2.0 min on 16 vCPUs (Intel Xeon)."]}}